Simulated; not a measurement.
{"formula": "Hg2BrF", "space_group": "Cm", "property": "orbital make-up of the electronic states", "method": {"name": "r²SCAN+rVV10, with Löwdin's projections of the states", "program": "our DFT code", "known_error": "In our tests on 61 crystals, our DFT code and VASP agreed within 0.05 eV on a centre and 1 point on a share nine times in ten, but another choice of orbitals often changes a share by 10 to 60% of itself, and typically moves a centre by 0.1 eV, or by 0.3 for an early metal's d and 0.7 for a metal's p."}, "notes": ["Our DFT code projects the states on free atoms' orbitals, made orthogonal by Löwdin's method, and our own script averages over energy, so counts and shares are approximate.", "A shell's centre is the mean energy of the middle 80% of its filled states, over all its element's atoms, and its marks are the means around their 10% and 90% points. Its count includes its share of the bonds, so a formally empty shell has one too.", "What a shell has below the lowest energy that is counted, as in the 2s bands of N, O and F, is left out, so its count can be short.", "Energies are from the valence-band top, and states are counted down to −12 eV, or −17 for Hg 5d. A shell may have gaps between its marks, so its centre is a mean and needn't be a level. Weight in a distant band can pull a mark far out, and the centre too.", "The shares of the highest filled and the lowest empty state are means over any states that are degenerate with them. Those within 0.3 eV can differ, since a flatter band nearby can outweigh that state.", "These states are calculated without spin–orbit coupling, which would split Br 4p and Hg 5d.", "The remaining notes are on the crystal's structure and ground state.", "The gap of a halide in r²SCAN+rVV10 is typically 25 to 35% too narrow, by our tests."], "caution": "Some of these results are doubtful; see the notes after them.", "values": {"filled_shells": {"Hg 5d": {"electrons_per_atom": 9.9, "centre_eV": -5.45, "lower_mark_eV": -6.6, "upper_mark_eV": -4.1}, "Br 4p": {"electrons_per_atom": 5.6, "centre_eV": -2.16, "lower_mark_eV": -5.0, "upper_mark_eV": -0.6}, "F 2p": {"electrons_per_atom": 5.7, "centre_eV": -3.05, "lower_mark_eV": -5.6, "upper_mark_eV": -1.8}}, "shares_within_0.3_eV_of_the_valence_band_top_percent": {"Br 4p": 52, "Hg 5d": 6, "F 2p": 4, "the rest": 39}, "shares_within_0.3_eV_of_the_conduction_band_bottom_percent": {"Br 4p": 15, "Hg 5d": 7, "F 2p": 6, "the rest": 72}, "shares_of_the_highest_filled_state_percent": {"Br 4p": 51, "Hg 5d": 8, "F 2p": 5, "the rest": 35}, "shares_of_the_lowest_empty_state_percent": {"Br 4p": 16, "Hg 5d": 9, "F 2p": 5, "the rest": 70}}, "structure": {"cell": {"a": 11.509, "b": 4.071, "c": 4.58, "beta": 104.28}, "sites": [["Hg", "2a", 0, 0, 0], ["Hg", "2a", 0.229, 0, 0.1576], ["Br", "2a", 0.4481, 0, 0.4784], ["F", "2a", 0.8079, 0, 0.915]], "relaxed_in": "r²SCAN+rVV10", "starting_structure": "a calculated one from the Alexandria database"}, "ground_state": {"method": "r²SCAN+rVV10", "program": "our DFT code", "energy_above_hull_meV_per_atom": 74, "magnetic_order": "none"}, "notes_on_the_results": {"notes": ["The rest of the states lies in shells that aren't named, such as most elements' outer s, or in no orbital, as between the atoms. At the conduction-band bottom it is so large that the named shells are a poor description. Most metals' empty p shells aren't projected on, so their neighbours' counts and shares take in part of that weight.", "The remaining notes are on the crystal's structure and ground state.", "Another structure of this formula, one from Alexandria in space group Cm too but with its atoms arranged differently, lies 15 meV per atom below the crystal."]}, "run_times": {"this_property": ["Our DFT code, r²SCAN+rVV10 single point with density of states (4 atoms, 294 k-points, 2,925-point k-mesh for the density of states): 28 s on 16 vCPUs (Intel Xeon)."]}}